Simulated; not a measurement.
{"formula": "Ti4CoNiAs2", "space_group": "Pm", "property": "orbital make-up of the electronic states", "method": {"name": "r²SCAN, with Löwdin's projections of the states", "program": "our DFT code", "known_error": "In our tests on 61 crystals, our DFT code and VASP agreed within 0.05 eV on a centre and 1 point on a share nine times in ten, but another choice of orbitals often changes a share by 10 to 60% of itself, and typically moves a centre by 0.1 eV, or by 0.3 for an early metal's d and 0.7 for a metal's p."}, "notes": ["Our DFT code projects the states on free atoms' orbitals, made orthogonal by Löwdin's method, and our own script averages over energy, so counts and shares are approximate.", "A shell's centre is the mean energy of the middle 80% of its filled states, over all its element's atoms, and its marks are the means around their 10% and 90% points. Its count includes its share of the bonds, so a formally empty shell has one too.", "Energies are from the Fermi level, and states are counted down to −12 eV, or −17 for Ti 3d, As 4s and As 4p. A shell may have gaps between its marks, so its centre is a mean and needn't be a level. Weight in a distant band can pull a mark far out, and the centre too.", "Densities of states are of both spins, and are converged to about 5%, except beside narrow peaks and in dips. Those at the Fermi level are averaged over about 0.1 eV, so beside a steep edge they take in its tail.", "The rest of the states lies in shells that aren't named, such as most elements' outer s, or in no orbital, as between the atoms. Most metals' empty p shells aren't projected on, so their neighbours' counts and shares take in part of that weight.", "The remaining notes are on the crystal's structure and ground state.", "r²SCAN puts the magnetic metals Cr, Fe and Co too low in energy beside many of their compounds, so one that has been made can seem unstable, most of all where that element is among its competing phases."], "caution": "The crystal's structure or ground state is in some doubt; see the notes after the results.", "values": {"filled_shells": {"Ti 3d": {"electrons_per_atom": 3.0, "centre_eV": -1.89, "lower_mark_eV": -4.9, "upper_mark_eV": -0.3}, "Co 3d": {"electrons_per_atom": 7.9, "centre_eV": -2.13, "lower_mark_eV": -3.6, "upper_mark_eV": -1.0}, "Ni 3d": {"electrons_per_atom": 8.8, "centre_eV": -2.52, "lower_mark_eV": -3.8, "upper_mark_eV": -1.3}, "As 4s": {"electrons_per_atom": 1.6, "centre_eV": -12.26, "lower_mark_eV": -12.9, "upper_mark_eV": -8.4}, "As 4p": {"electrons_per_atom": 4.0, "centre_eV": -4.38, "lower_mark_eV": -6.2, "upper_mark_eV": -1.5}}, "states_at_the_fermi_level_per_eV_per_atom": 0.59, "mean_states_per_eV_per_atom_in_ranges_from_the_fermi_level": {"−1.5 to 0 eV": 0.81, "−0.3 to 0 eV": 0.66, "0 to 0.3 eV": 0.61, "0 to 1.5 eV": 0.8}, "shares_at_the_fermi_level_percent": {"Ti 3d": 71, "Co 3d": 10, "Ni 3d": 7, "As 4p": 3, "the rest": 8}, "states_at_the_fermi_level_per_eV_per_atom_of_its_element": {"Ti 3d": 0.84, "Co 3d": 0.48, "Ni 3d": 0.35, "As 4s": 0.006, "As 4p": 0.079}}, "structure": {"cell": {"a": 5.007, "b": 3.547, "c": 7.079, "beta": 109.48}, "sites": [["Ti", "1a", 0, 0, 0], ["Ti", "1a", 0.4586, 0, 0.4875], ["Ti", "1b", 0.0682, 0.5, 0.653], ["Ti", "1b", 0.5263, 0.5, 0.1262], ["Co", "1a", 0.3857, 0, 0.87], ["Ni", "1b", 0.1318, 0.5, 0.2715], ["As", "1a", 0.8878, 0, 0.3601], ["As", "1b", 0.6358, 0.5, 0.7754]], "relaxed_in": "r²SCAN", "starting_structure": "a calculated one from the Open Quantum Materials Database"}, "ground_state": {"method": "r²SCAN", "program": "our DFT code", "energy_above_hull_meV_per_atom": 89, "magnetic_order": "antiferromagnetic", "kind_of_order_is_decided_in_this_method": false}, "notes_on_the_results": {"notes": ["Within 1.5 eV of the Fermi level the density of states, per eV and atom and averaged over about 0.1 eV, is highest (1.25) at the lower end of that range. Within 1.5 eV of the Fermi level it is lowest (0.59) at +0.10 eV.", "The remaining notes are on the crystal's structure and ground state.", "The magnetic order is undecided, since the lowest states are too close to rank with confidence. DFT often gives a metal weak moments that the real one lacks, so this one's may not be real."]}, "run_times": {"this_property": ["Our DFT code, r²SCAN single point with density of states (16 atoms, 6×6×6 k-mesh, 1,440-point k-mesh for the density of states, spin-polarised): 5.8 min on 16 vCPUs (AMD EPYC)."]}}